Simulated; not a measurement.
{"formula": "Ni3In2Se2", "space_group": "R-3m", "property": "relaxed structure and formation energy", "method": {"name": "r²SCAN", "program": "dft", "known_error": "On compounds other than oxides and halides in our tests, it missed measured formation enthalpies by 0.06 eV per atom and volumes by 1.6% on average. Its competing phases and elements may have used any of our builds. Put on one zero, their energies agreed within 0.13 meV per atom in nine of ten, but about one magnetic run in fifty ended in another state."}, "notes": ["A learned potential took the relaxation's first steps, and DFT finished it. No distortion of lower symmetry was looked for, except any that an order of spins or orbitals brings, so the crystal may be unstable against one.", "The hull is built from a list of measured and predicted phases of these elements, in the same method. Most of those were relaxed by a learned potential and then loosely by DFT, which in a few left the potential's cell as it was.", "In our tests the cohesive energies of 22 transition metals missed by 0.4 eV per atom on average, and a compound carries its elements' errors in proportion.", "The states at the Fermi level are averaged over about 0.1 eV.", "A label such as In1 counts that element's sites, in the structure's order.", "Our list of phases has no other structure of this formula, so none was compared."], "values": {"formation_energy_eV_per_atom": -0.363, "energy_above_hull_meV_per_atom": 27, "cohesive_energy_eV_per_atom": 3.76, "band_gap_eV": 0.0, "states_at_fermi_level_per_eV_per_atom": 0.53, "unenhanced_sommerfeld_coefficient_mJ_per_K2_per_mol_of_atoms": 1.25, "density_g_per_cm3": 7.8, "volume_Å3_per_atom": 17.15, "magnetic_order": "none", "dimensions_of_bonding": 3, "is_polar": false, "nearest_neighbours_Å": {"Ni–Se": 2.27, "Ni–In": 2.71}, "neighbours": {"Ni": "2 Se at 2.27 Å (180° apart), 4 Ni at 2.71 Å and 4 In (2 at 2.71 and 2 at 2.83 Å)", "In1": "6 Ni at 2.83 Å and 6 Se at 3.21 Å", "In2": "6 Ni at 2.71 Å and 2 Se at 3.08 Å [6 more Se at 3.53 Å]", "Se": "3 Ni at 2.27 Å and 4 In (1 at 3.08 and 3 at 3.21 Å) [distorted SeNi₃ trigonal pyramid]"}, "shortest_distances_of_other_pairs_Å": {"In–In": 3.92}, "lowest_mixture_of_other_formulas": [{"formula": "InSe", "space_group": "P6_3/mmc", "share_of_atoms": 0.571, "formation_energy_eV_per_atom": -0.682, "structure_is_from": "the Materials Project"}, {"formula": "Ni", "share_of_atoms": 0.429}], "energy_above_that_mixture_meV_per_atom": 27}, "structure": {"cell": {"a": 5.421, "c": 14.148}, "sites": [["Ni", "9d", 0.5, 0, 0.5], ["In", "3a", 0, 0, 0], ["In", "3b", 0, 0, 0.5], ["Se", "6c", 0, 0, 0.2825]], "relaxed_in": "r²SCAN", "before_relaxation": {"source": "a calculated one from the Materials Project", "space_group": "R-3m", "cell": {"a": 5.42, "c": 14.152}, "sites": [["Ni", "9d", 0.5, 0, 0.5], ["In", "3a", 0, 0, 0], ["In", "3b", 0, 0, 0.5], ["Se", "6c", 0, 0, 0.2828]]}}, "measured": ["The measured melting point is 1063 K, by differential thermal analysis (Anusca, thesis, 2008)."], "notes_on_the_results": {"notes": ["Through its 6 Se, In1 shares edges with 6 In, and corners with 6 In (In–Se–In 77°). Through its 2 Se, In2 shares corners with 6 In (In–Se–In 77°). That count leaves out Ni.", "The formation energy is relative to ferromagnetic fcc Ni, tetragonal In and trigonal Se.", "The relaxed crystal is itself among the listed phases, one from the Materials Project, and the Materials Project or the COD lists a sample in its space group.", "No lower state came from starting with parallel or opposed spins."]}, "run_times": {"relaxation_and_ground_state": ["r²SCAN single point, 8 runs (7 atoms): from 7 s (320 k-points, light settings) to 17 s (320 k-points, spin-polarised, light settings) on 4 vCPUs (AMD EPYC), summing to 82 s.", "r²SCAN single point, 4 runs (14 atoms, spin-polarised, light settings): from 10 s (200 k-points) to 19 s (160 k-points) on 16 vCPUs (AMD EPYC), summing to 60 s.", "r²SCAN relaxation (7 atoms, 7×7×7 k-mesh, 5 steps): 14 s on 4 vCPUs (AMD EPYC).", "r²SCAN single point with band energies (7 atoms, 432 k-points, bands at 189 k-points): 14 s on 4 vCPUs (AMD EPYC).", "Together these used 23 vCPU-minutes."]}}